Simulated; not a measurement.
{"formula": "RbGa3P6O20", "space_group": "C222_1", "property": "relaxed structure and formation energy", "method": {"name": "r²SCAN", "program": "dft", "known_error": "On oxides and halides in our tests, it missed measured formation enthalpies by 0.07 eV per atom and volumes by 1% on average. Its competing phases and elements may have used any of our builds. Put on one zero, their energies agreed within 0.13 meV per atom in nine of ten, but about one magnetic run in fifty ended in another state."}, "notes": ["A learned potential took the relaxation's first steps, and DFT finished it. No distortion of lower symmetry was looked for, except any that an order of spins or orbitals brings, so the crystal may be unstable against one.", "The hull is built from a list of measured and predicted phases of these elements, in the same method. Most of those were relaxed by a learned potential and then loosely by DFT, which in a few left the potential's cell as it was.", "A label such as Ga1 counts that element's sites, in the structure's order.", "The formation energy is relative to bcc Rb, α-Ga, black P (measured enthalpies usually start from red P or else from white P, which lies higher) and O₂ molecules.", "Our list of phases has no other structure of this formula, so none was compared.", "The gap in r²SCAN is typically 20 to 30% too narrow, by our tests."], "values": {"formation_energy_eV_per_atom": -2.34, "energy_above_hull_meV_per_atom": 0, "cohesive_energy_eV_per_atom": 5.22, "band_gap_eV": 5.62, "gap_is_direct": false, "least_direct_gap_eV": 5.66, "density_g_per_cm3": 3.35, "volume_Å3_per_atom": 13.21, "magnetic_order": "none", "dimensions_of_bonding": 3, "is_polar": false, "nearest_neighbours_Å": {"P–O": 1.49, "Ga–O": 1.81, "Rb–O": 2.97}, "neighbours": {"Rb": "12 O at 2.97 to 3.63 Å [4 more O at 3.77 to 3.84 Å]", "Ga1": "4 O (2 at 1.81 and 2 at 1.83 Å) [GaO₄ tetrahedron, angles 97 to 117°]", "Ga2 and Ga3": "6 O at 1.92 to 1.99 Å [GaO₆ octahedron, angles 87 to 95°]", "P1, P2 and P3": "4 O at 1.49 to 1.64 Å", "O1, O4, O6 and O10": "1 P at 1.50 to 1.55 Å, 1 Ga at 1.83 to 1.99 Å (P–O–Ga 126 to 140°) and 1 Rb at 2.97 to 3.24 Å", "O2, O3, O5 and O7": "1 P at 1.49 to 1.52 Å and 1 Ga at 1.81 to 1.95 Å (P–O–Ga 137 to 166°)", "O8": "2 P at 1.60 and 1.62 Å (126° apart)", "O9": "2 P at 1.59 and 1.64 Å (125° apart) and 1 Rb at 3.55 Å"}, "shortest_distances_of_other_pairs_Å": {"Rb–P": 3.74, "Rb–Ga": 3.93}, "lowest_mixture_of_other_formulas": [{"formula": "RbGa2P5O16", "space_group": "Pc", "share_of_atoms": 0.8, "formation_energy_eV_per_atom": -2.347, "structure_is_from": "the Materials Project"}, {"formula": "GaPO4", "space_group": "P3_121", "share_of_atoms": 0.2, "formation_energy_eV_per_atom": -2.312, "structure_is_from": "the Materials Project"}], "energy_above_that_mixture_meV_per_atom": 0}, "measured": ["Measured at 298 K: a = 10.002 Å, b = 13.082 Å and c = 12.071 Å (Lesage et al., Acta Crystallographica C, 2005; COD 2014856). The relaxed volume is 0.4% larger. In the measured cell, the relaxed fractional coordinates put every atom within 0.04 Å of its measured place.", "Measured: volume 13.16 Å³/atom (298 K, diffraction)."], "structure": {"cell": {"a": 10.017, "b": 13.104, "c": 12.081}, "sites": [["Rb", "4a", 0.0282, 0, 0], ["Ga", "4a", 0.6363, 0, 0], ["Ga", "4b", 0, 0.2554, 0.25], ["Ga", "4b", 0, 0.7948, 0.25], ["P", "8c", 0.055, 0.2949, 0.512], ["P", "8c", 0.2305, 0.3632, 0.6832], ["P", "8c", 0.2385, 0.4358, 0.2234], ["O", "8c", 0.0152, 0.2085, 0.5882], ["O", "8c", 0.0351, 0.3878, 0.9776], ["O", "8c", 0.0802, 0.2585, 0.3965], ["O", "8c", 0.1215, 0.1451, 0.1993], ["O", "8c", 0.1296, 0.3592, 0.2081], ["O", "8c", 0.1299, 0.0984, 0.7688], ["O", "8c", 0.1417, 0.3066, 0.7604], ["O", "8c", 0.1888, 0.4809, 0.6866], ["O", "8c", 0.1993, 0.3356, 0.5574], ["O", "8c", 0.2427, 0.0054, 0.6137]], "relaxed_in": "r²SCAN", "before_relaxation": {"source": "a measured one from the Crystallography Open Database", "space_group": "C222_1", "cell": {"a": 10.002, "b": 13.082, "c": 12.071}, "sites": [["Rb", "4a", 0.0275, 0, 0], ["Ga", "4a", 0.6355, 0, 0], ["Ga", "4b", 0, 0.255, 0.25], ["Ga", "4b", 0, 0.7939, 0.25], ["P", "8c", 0.0552, 0.2953, 0.5117], ["P", "8c", 0.2306, 0.3639, 0.6828], ["P", "8c", 0.2382, 0.4353, 0.2234], ["O", "8c", 0.0147, 0.21, 0.5882], ["O", "8c", 0.0339, 0.3887, 0.9792], ["O", "8c", 0.0796, 0.2582, 0.3966], ["O", "8c", 0.122, 0.1454, 0.1992], ["O", "8c", 0.1292, 0.3594, 0.2087], ["O", "8c", 0.1299, 0.0992, 0.7664], ["O", "8c", 0.1408, 0.3077, 0.76], ["O", "8c", 0.19, 0.4816, 0.6857], ["O", "8c", 0.1994, 0.3358, 0.5572], ["O", "8c", 0.2445, 0.0052, 0.6142]]}}, "notes_on_the_results": {"notes": ["Through its 4 O, Ga1 shares corners with 4 P. Through their 6 O, Ga2 and Ga3 each share corners with 6 P. Through their 4 O, P1 and P3 each share corners with 3 Ga and 1 P (P–O–P 125 to 126°). Through its 4 O, P2 shares corners with 2 Ga and 2 P (P–O–P 125 to 126°). That count leaves out Rb.", "The relaxed crystal is itself among the listed phases, one from the Materials Project, and the Materials Project or the COD lists a sample in its space group.", "No moments survive from a start with parallel spins.", "The band gap is indirect, from the zone-boundary point k = (0, 1, 0) to Γ. The least direct gap lies at Γ. Here k is in the reciprocal axes of the conventional cell."]}, "run_times": {"relaxation_and_ground_state": ["The learned potential PET-MAD, first guess at the structure, which DFT may not use (60 atoms): 26 s on 4 vCPUs (AMD EPYC).", "r²SCAN single point, 2 runs (60 atoms): 26 s (16 k-points, spin-polarised) and 28 s (63 k-points) on 16 vCPUs (AMD EPYC).", "r²SCAN relaxation (60 atoms, 16 k-points, 6 steps): 28 s on 16 vCPUs (AMD EPYC).", "r²SCAN single point with band energies, 2 runs (60 atoms, 16 k-points): 16 s (bands at 13 k-points) and 49 s (bands at 41 k-points) on 16 vCPUs (AMD EPYC).", "Together these used 41 vCPU-minutes."]}}